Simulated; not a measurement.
{"formula": "Y4AgS2", "space_group": "Cmcm", "property": "Bader charges", "method": {"name": "r²SCAN, with Bader's analysis of an all-electron density by linearised augmented plane waves (LAPW), on the structure that was relaxed by PAW", "program": "The DFT code, after a first analysis in the DFT code", "known_error": "LAPW is used since a first analysis by PAW showed a very flat density between the atoms. There a small change of the density can create, remove or multiply the electrons outside the atoms, and the DFT code warns that even a small error or strain can change an atom's charge by over 1 e. We give no figure for LAPW's own error, and these values are for one functional, one volume and one k-mesh, and for its default basis. A larger basis can still change or remove a faint maximum."}, "notes": ["Sites are numbered by element in the order of the structure's list, and are given only where an element's atoms differ by 0.05 e or more.", "A Bader charge is not an oxidation state: in a salt it's usually smaller, and in an alloy it also counts how the atoms share the space.", "Our own script averages the atoms' charges, and gives any maximum of the density on a bond between two like atoms of a non-metal or metalloid to those atoms.", "Electrons between the atoms, as in an electride, count as an atom's unless the density has a maximum there."], "structure": {"cell": {"a": 3.909, "b": 12.826, "c": 13.656}, "sites": [["Y", "4a", 0, 0, 0], ["Y", "4c", 0, 0.4382, 0.25], ["Y", "8f", 0, 0.2723, 0.6194], ["Ag", "4c", 0, 0.112, 0.25], ["S", "8f", 0, 0.3634, 0.0598]], "relaxed_in": "r²SCAN", "starting_structure": "a calculated one from the Alexandria database"}, "values": {"mean_charges_e": {"Y": 1.52, "Ag": -2.37, "S": -1.77}, "charges_of_unlike_sites_e": {"Y1": 1.62, "Y2": 1.44, "Y3": 1.51}, "mean_basin_volumes_Å3": {"Y": 18.5, "Ag": 40.6, "S": 27.3}, "electrons_outside_the_atoms_per_formula_unit": 0.17}, "ground_state": {"method": "r²SCAN", "program": "dft", "energy_above_hull_meV_per_atom": 1, "magnetic_order": "none"}, "notes_on_the_results": {"notes": ["The density has maxima away from the nuclei, whose 0.17 electrons per formula unit belong to no atom.", "Those maxima are faint: on the way to a nearby nucleus the density falls by at most 0.052%. The charges of a formula unit's atoms add up to the electrons outside the atoms, and so depend on them too.", "No other run in this record confirms LAPW's figures."]}, "run_times": {"this_property": ["r²SCAN single point with Bader charges (14 atoms, 324 k-points): 20 s on 16 vCPUs (AMD EPYC).", "r²SCAN all-electron LAPW single point with Bader charges (14 atoms, 324 k-points): 5.7 min on 4 vCPUs (Intel Xeon).", "Together these used 28 vCPU-minutes."]}}